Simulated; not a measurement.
{"formula": "Ga8As7P", "space_group": "F-43m", "property": "point defect", "of": {"defect": "P on Ga's site", "site": ["Ga", "16e", 0.1251, 0.1251, 0.1251]}, "method": {"name": "r²SCAN supercell at one k-point, searched from several starting structures in PBEsol, corrected for its size, and set against HSE06's band edges", "program": "VASP 6.6.1, with our DFT code for the band edges and the permittivity, and pydefect 0.10.1 for the correction", "known_error": "This sort of defect wasn't checked systematically, but donors' levels deeper than 0.1 eV were 0.4 eV from measured ones on average, and anion vacancies' 0.6 eV; formation energies were 0.5 eV off for Schottky and Frenkel pairs, nearly all in halides, and a like calculation of neutral oxygen vacancies was 0.8 eV off."}, "notes": ["Only the nearest neighbours are listed, so longer bonds may be left out.", "The remaining notes are on the crystal's structure and ground state.", "The gap in r²SCAN is typically 20 to 30% too narrow, by our tests."], "caution": "Some of these results are doubtful; see the notes after them.", "structure": {"cell": {"a": 11.278}, "sites": [["Ga", "16e", 0.1251, 0.1251, 0.1251], ["Ga", "16e", 0.6227, 0.6227, 0.6227], ["As", "4a", 0, 0, 0], ["As", "24g", -0.0001, 0.25, 0.25], ["P", "4b", 0.5, 0.5, 0.5]], "relaxed_in": "r²SCAN", "starting_structure": "an ordered model of a disordered alloy, made by putting other elements into a structure from the Materials Project or the Crystallography Open Database and relaxing it with the learned potential PET-OMat"}, "values": {"host_band_gap_eV": 1.49, "stable_charges": [2, 1, 0], "further_charges_may_be_stable": true, "transition_levels": [{"charges": "+2/+1", "above_valence_band_eV": 0.54, "below_conduction_band_eV": 0.95}, {"charges": "+1/0", "above_valence_band_eV": 0.85, "below_conduction_band_eV": 0.64}], "formation_energy_with_fermi_level_at_valence_band_top_eV": {"+2": 0.54, "+1": 1.08, "0": 1.94}, "formation_energy_with_fermi_level_in_mid_gap_eV": 1.83, "growth_for_these_energies": {"favours_the_defect": "most", "chemical_potentials_from_elements_at_0_K_eV": {"P": -0.14, "Ga": -0.91}, "in_equilibrium_with": ["elemental As", "solid GaP from the Materials Project"]}, "opposite_growth": {"chemical_potentials_from_elements_at_0_K_eV": {"P": -1.05, "Ga": 0.0}, "in_equilibrium_with": ["elemental Ga", "solid GaAs from the Materials Project"], "adds_to_formation_energy_eV": 1.81}, "unpaired_electrons": {"+2": 0, "+1": 1, "0": 0}, "capture_of_a_carrier": {"charge_before": 0, "captures": "hole", "zero_phonon_line_eV": 0.86, "relaxation_energy_eV": 0.16, "mean_phonon_energy_meV": 24, "huang_rhys_factor": 6.6, "classical_barrier_to_nonradiative_capture_eV": 0.74, "emission_peak_if_radiative_eV": 0.69, "emission_width_at_300_K_eV": 0.22}}, "ground_state": {"method": "r²SCAN", "program": "our DFT code", "energy_above_hull_meV_per_atom": 3, "magnetic_order": "none"}, "notes_on_the_results": {"notes": ["Charges from +2 to 0 were calculated, in a supercell of 64 atoms whose images lie 11.3 Å apart. There, at one mean-value k-point, away from Γ, VASP relaxed nine defect structures with PBEsol, and then, with r²SCAN, the best at each charge that the defect held. A relaxation stops, often at its first step in the second functional, once it is predicted to gain under 4 meV more in the first or 8 meV in the second, and that gain is counted. One that runs out of steps may have up to 50 meV left. The size correction (after Kumagai and Oba) uses a static permittivity of 13.2. Of two sites it is on the one that is lowest at a charge of +2, by 0.25 eV in PBEsol. Its other charges were started only there, and on another site its levels may differ.", "Aligned by the mean electrostatic potential, HSE06's valence-band top lies 0.17 eV below r²SCAN's, and its conduction-band bottom 0.24 eV above r²SCAN's, whose gap is 1.08 eV with the supercell's settings. Unless it is said below, a deep level stays put while those edges move, so its depth changes by that edge's shift.", "At a charge of +2, it has 4 As at 2.38 Å, where Ga had 4 As at 2.44 Å. At a charge of +1, with one unpaired electron and 64% of the atoms' spin on one P and three As, it has 4 As at 2.39 to 2.43 Å, where Ga had 4 As at 2.44 Å. At a charge of 0, it has 4 As at 2.44 to 2.49 Å, where Ga had 4 As at 2.44 Å.", "These energies put the crystal 3 meV per atom above its competing phases of other formulas, which is within the functional's error, so it is taken as level with them, which narrows the chemical potentials' range or fixes them.", "At a charge of 0 the defect can capture a hole from the valence-band top, which frees 0.86 eV. The atoms then move, by 2.8 amu^½ Å in mass-weighted distance, and give 0.16 eV to phonons, so the emission peaks at 0.69 eV. By the forces that set off that motion, the phonons' mean energy is 24 meV, and so the Huang–Rhys factor is 6.6. That makes the band 0.15 eV wide at half its height in the cold, and 0.22 eV at 300 K. The two states' parabolas cross 0.74 eV up, which is the classical barrier to capture without light. Any error in HSE06's gap passes into these energies. Stiff modes rule the phonons' mean energy, so the Huang–Rhys factor is a lower bound. In our tests in GaN, this method's emission peaks were 0.15 to 0.9 eV too low.", "No run was made at a negative charge, since the search stops where PBEsol shows no level of the defect's own for more electrons, so such a state isn't ruled out."]}, "run_times": {"this_property": ["Our DFT code, r²SCAN single point (16 atoms, 3×3×3 k-mesh): 8 s on 4 vCPUs (AMD EPYC).", "Our DFT code, HSE06 single point (16 atoms, 4×4×4 k-mesh): 50 s on 16 vCPUs (AMD EPYC).", "Our DFT code, r²SCAN single point with band energies (16 atoms, 4×4×4 k-mesh, bands at 4 k-points): 12 s on 4 vCPUs (AMD EPYC).", "Our DFT code, r²SCAN DFPT Γ-point phonons, permittivity and Born charges with their ground state (16 atoms, 4×4×4 k-mesh, 7×7×7 k-mesh for the density and further k-points of its own for the field's response): 97 s on 16 vCPUs (AMD EPYC).", "pydefect, finite-size charge corrections, 9 runs: 2 to 3 s each on 4 vCPUs, summing to 22 s.", "Its runs, timed or not, include those on the perfect crystal, and any on an element, but not those behind its hull of competing phases."]}}